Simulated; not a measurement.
{"formula": "Na4EuSi2Se6", "space_group": "C2", "property": "effective masses", "method": {"name": "r²SCAN+rVV10 without spin–orbit coupling or phonons, as the bare bands' conductivity masses, averaged over each edge's carriers at 300 K", "program": "The DFT code and BoltzTraP2 26.3.1", "known_error": "We have no test on magnets or on bands as narrow as its holes', whose masses depend strongly on the functional, and whose real carriers often hop as small polarons."}, "notes": ["A carrier's mass is the harmonic mean over directions.", "The distance to the next band is the least at one k-point, among the states within 0.1 eV of the edge.", "A density-of-states mass is that of one band with both spins which would hold as many carriers.", "Spin–orbit coupling on its heavy atoms can change the masses markedly.", "The moments are held in their order, which a real crystal may have lost at 300 K. Another order, even of nearly the same energy, can halve or double a heavy mass.", "Values are capped at 50 mₑ. A heavier mass is only rough, and the interpolation's noise can make it far too light.", "r²SCAN+rVV10 puts europium's filled 4f states too high, so the holes here may be theirs where a real crystal's aren't.", "Coordinates of k are in the reciprocal axes of the conventional cell.", "The remaining notes are on the crystal's structure and ground state.", "r²SCAN can make the volume of a compound of divalent Eu 5% too small.", "r²SCAN puts europium's filled 4f states too high, so the real gap may be much wider than r²SCAN's.", "r²SCAN+rVV10 can choose the wrong magnetic order, or give one to a crystal that really has none."], "caution": "Some of these results are doubtful; see the notes after them.", "values": {"electron_mass_mₑ": 0.67, "electron_masses_by_direction_mₑ": {"at 4° from a": 0.44, "along b": 0.49, "at 4° from the normal to the ab plane": 4.8}, "electron_density_of_states_mass_mₑ": 0.91, "effective_density_of_conduction_states_at_300_K_per_cm3": 2.2e+19, "conduction_bottom_at": "near k = (0.67, 0, −0.5)", "distance_to_the_next_conduction_band_of_its_spin_eV": 0.3, "distance_to_the_conduction_bottom_of_the_other_spin_eV": 0.22, "hole_mass_mₑ": "over 50", "hole_masses_by_direction_mₑ": {"at 4° from the normal to the ab plane": "over 50", "across that direction": "over 50"}, "hole_density_of_states_mass_mₑ": 32, "effective_density_of_valence_states_at_300_K_per_cm3": 4.6e+21, "valence_top_at": "Γ", "distance_to_the_next_valence_band_of_its_spin_eV": 0.0, "distance_to_the_valence_top_of_the_other_spin_eV": 2.27}, "structure": {"cell": {"a": 7.035, "b": 12.141, "c": 7.861, "beta": 107.37}, "sites": [["Na", "2a", 0, 0, 0], ["Na", "2a", 0, 0.3259, 0], ["Na", "2a", 0, 0.674, 0], ["Na", "2b", 0, 0.1662, 0.5], ["Eu", "2b", 0, 0.8343, 0.5], ["Si", "4c", 0.0503, 0.5001, 0.6552], ["Se", "4c", 0.2271, 0.501, 0.2518], ["Se", "4c", 0.2381, 0.655, 0.7478], ["Se", "4c", 0.2357, 0.3444, 0.7473]], "relaxed_in": "r²SCAN+rVV10", "starting_structure": "a calculated one from the Alexandria database"}, "ground_state": {"method": "r²SCAN+rVV10", "program": "dft", "energy_above_hull_meV_per_atom": 0, "magnetic_order": "ferromagnetic", "kind_of_order_is_decided_in_this_method": false}, "notes_on_the_results": {"notes": ["Holes, whose edge lies at Γ: 1100 mₑ at 4° from the normal to the ab plane and 170 across that direction, with a harmonic mean of 240. Their density-of-states mass, that of one band with both spins which would hold as many carriers as all their valleys do, is 32.4 mₑ. Two bands of one spin meet at the edge, to within 5 meV. The other spin's edge lies about 2.27 eV lower.", "The gap of these bands, 0.80 eV, is well under HSE06's, 2.61, so their edges may be other states than the real ones, or have other shapes.", "The remaining notes are on the crystal's structure and ground state.", "The magnetic order is undecided, since the lowest states are too close to rank with confidence. The spins lie 7.0 Å or more apart and hardly couple, so they would be paramagnetic at all but the lowest temperatures."]}, "run_times": {"this_property": ["r²SCAN+rVV10 single point with band energies, 6 runs (13 atoms, 162 k-points, spin-polarised): from 44 s (bands at 2 k-points) to 2.1 min (bands at 320 k-points) on 16 vCPUs (Intel Xeon), summing to 8.9 min.", "BoltzTraP2, band interpolation and Boltzmann transport (13 atoms, 11 bands, 535 irreducible k-points): 11 s on 4 vCPUs (AMD EPYC).", "Together these used 2.4 vCPU-hours."]}}